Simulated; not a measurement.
{"material": "amorphous W₇₆La₂₄", "family": "amorphous metals", "design": {"base": "W", "second": "La", "second_percent": 24, "third": null, "third_percent": 0, "fourth": null, "fourth_percent": 0}, "nominal_atomic_percent": {"La": 24.0, "W": 76.0}, "method": "The learned potential PET-MAD-S 1.6 cooled 6 melts of about 100 atoms (starting temperature 2700 to 2900 K) at 21 to 23 K/ps, with its pressure corrected to DFT's, to 45% of their starting temperature, and then to 300 K in a few ps. r²SCAN then relaxed each glass's atoms and volume at 0 K. So fast a quench leaves more disorder than a real glass has, and the composition may really crystallise or unmix. VASP then calculated the cells in r²SCAN at one k-point, without spin. A cell counts as relaxed if no force is over 0.15 eV/Å. A learned potential proposes how the ions follow a strain, and directions in which it slides are pinned. That can leave one cell's modulus a fifth too high. The moduli are Voigt's averages, an upper bound. Neighbours are counted within the mean of their solid-angle shells, and their means are over the atoms. The mean bond length is over all those pairs. The check against measurements used each kind of bond's median instead, and not this mean. In the list of neighbours alone, the pairs of La with any metal are instead counted up to the first minimum in each pair's radial distribution function, pooled over our metallic glasses: 4.76 Å for La–La and 4.20 Å for La–W. Those minima are broad, and cutoffs that were 0.1 Å shorter would lower the count around La by 3%. The longest of those pairs needn't touch. The solid-angle shells leave out a large atom's furthest neighbours, so the mean coordination number is under this list's average of 12.9, and the mean bond length is shorter than it would be over this list's pairs. Counts up to those minima weren't in the check against measurements. The formation energy is from the elements' crystals and molecules, whose runs had their own cutoff and k-meshes, with no correction.", "check_against_measurements": {"summary": "Against measurements on amorphous metals, this method's mean error, and its root-mean-square error in a change, were: density 3% high and 9% (31 cases); Young's modulus 9% low and 17% (58 cases, and 2 with no value). Over amorphous materials of all sorts, they were 1% high and 2% for 50 bond lengths, and 1% high and 13% for 53 coordination numbers. No formation energy or thermal conductivity was compared. Magnetisations were compared almost only for alloys rich in Fe, Co and Ni. The spins start parallel, so a dilute alloy can keep a moment here and really be no ferromagnet, as Co₄₅Y₅₅ did, with 0.12 T.", "properties": {"density": {"bar": "missed, with an error in a change of 9%, against a bar of 5.5% and 80% for predicting no change", "least_change_taken_as_resolved": "10%"}, "Young's modulus": {"bar": "missed, with an error in a change of 17% (20% among films), against a bar of 11% and 81% for predicting no change", "least_change_taken_as_resolved": "22%"}}}, "caution": "Some of these results are doubtful; see the notes after them.", "density_g_per_cm3": {"mean": 13.203, "standard_error": 0.098, "cells": 6}, "youngs_modulus_gpa": null, "mean_coordination": {"mean": 12.233, "standard_error": 0.041, "cells": 6}, "mean_bond_length_angstrom": {"mean": 3.109, "standard_error": 0.003, "cells": 6}, "formation_energy_ev_per_atom": {"mean": 0.5, "standard_error": 0.008, "cells": 6}, "reuss_lower_bound_on_youngs_modulus_gpa": null, "neighbours": {"La": {"La": {"number": 6.444, "median_distance_angstrom": 3.811}, "W": {"number": 8.201, "median_distance_angstrom": 3.43}}, "W": {"La": {"number": 2.59, "median_distance_angstrom": 3.43}, "W": {"number": 9.724, "median_distance_angstrom": 2.831}}}, "notes_on_the_results": {"known_limit": "A later test found that the cells of amorphous W₇₆La₂₄ have partly unmixed. On average, W is 92% of the atoms in a cell's richer half and 50% in the other, where a random mix would give about 83% and 69%. The means over the cells may therefore depend on their size, and needn't be a uniform film's.", "why_null": "Values of youngs_modulus_gpa and reuss_lower_bound_on_youngs_modulus_gpa that aren't known to be sound are left out.", "remarks": ["Cell 1 gave no elastic constants. The learned potential, which proposes the ions' moves, kept sliding into other minima."]}, "run_times": ["melt and quench on the learned potential PET-MAD-S 1.6, 6 runs (100 atoms): 4,806 to 7,398 s each on 4 vCPUs (AMD EPYC, Intel Xeon).", "r²SCAN relaxation in VASP, 6 runs (100 atoms): 2,597 to 4,661 s each on 16 vCPUs (AMD EPYC, Intel Xeon).", "r²SCAN elastic constants in VASP, with no result: 715 s on 16 vCPUs (AMD EPYC).", "r²SCAN elastic constants in VASP, 5 runs (100 atoms): 3,573 to 5,797 s each on 16 vCPUs (AMD EPYC, Intel Xeon)."]}